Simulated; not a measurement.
{"stack_from_the_bottom_up": "B2 RuSi(110) | about 7.5 Cl atoms per nm² | B2 RuSi(110)", "subject": "The electrical resistance and the adhesion of a join that holds foreign atoms, such as an etch, a precursor or the air leaves, as at the floor of a via in a chip's wiring.", "series": ["Conductors on both sides of about 7.5 Cl atoms per nm² (what changes is the conductor)", "About 7.5 foreign atoms per nm² between two crystals of B2 RuSi(110) (what changes is their element)"], "method": {"structure": "Plane-wave PAW r²SCAN in our DFT code, at 0 K, with a smooth cutoff centred on 450 eV and no spin–orbit coupling. The slab has 106 atoms and 60 Å², with vacuum beyond it and a dipole correction. Its crystals share one plane lattice, at which each bulk was relaxed along the normal. Each lead's outer planes keep that bulk's spacing, and the upper ones move as one block. The rest was relaxed with 12 k-points in the plane and 0.2 eV of Gaussian smearing, without spin.", "search": "The learned potentials PET-MAD-XS and PET-MAD proposed forms, in 855 relaxations and short anneals. Those varied each crystal's translation and twin, the foreign atoms' places, those of a compound's unlike atoms, and the number of each lead's atoms at its face (by whole formula units), which come from or go to its bulk. 4 of 4 independent searches ended within 0.01 J/m² of PET-MAD's lowest. r²SCAN relaxed 14 forms, and the lowest that kept both leads' crystals whole is given, whose start PET-MAD had put 0.07 J/m² over its own. The faces, their orientation and the repeat were chosen, and the foreign atoms were kept at the join and from forming a gas's molecules, so their loss wasn't tried.", "resistance": "Landauer transmission at zero bias between two semi-infinite perfect crystals, from plane-wave PAW DFT in our DFT code, in r²SCAN, PBEsol and LAK (the meta-GGA of Lebeda, Aschebrock and Kümmel), all on one structure. The junction's potential comes from a slab of 206 atoms, with about 15 Å or more of each crystal, k-points that span 38 Å or more, a Gaussian smearing of 0.1 eV and no search for lower electronic states. Each crystal's potential comes from a bulk run of its own. The plane waves fade out smoothly around 450 eV in r²SCAN, 390 eV in PBEsol and 570 eV in LAK. The conductance per area, G, is averaged over the electrons' energies at 300 K, with the atoms at rest, and is summed over 86 inequivalent k-points in r²SCAN, on a fixed mesh of 14×12. With G₁ and G₂ the perfect crystals' ballistic conductances, the specific resistance is 1/G − (1/G₁ + 1/G₂)/2, a formula that takes the arriving electrons' directions to be randomised. 1 fΩ m² is 10⁻¹⁵ Ω m².", "adhesion": "The work of separation is the least that was found for a cut at the join, with the foreign atoms free to take any place on either face, so a fast crack may need more. The leads' atoms only relax after each such move, though that can rebuild a face. None comes from or goes to the bulk on parting, so the faces keep any vacancies of the join. The potentials relaxed 693 partings, and r²SCAN their best 6. Those came from two independent searches, whose works agreed within 0.01 J/m². They tried other places for the foreign atoms only in cuts that ran among them or within about a plane of the nearest, though then from any depth, and only relaxed the other cuts. Each half keeps the stack's plane lattice, and was shaken and relaxed by r²SCAN, with no other search for reconstructions. The energies are single points with 30 k-points and 0.15 eV of smearing, extrapolated to none, each with a search for lower electronic states, which tries other magnetic orders in r²SCAN only. PBEsol and RPBE use r²SCAN's structures, scaled evenly to their own mean volume of the two leads."}, "checks_and_errors": {"resistance": "This method missed its lab check. On sharp joins of 27 pairs of elemental metals, the main method differed from the resistances measured in cold, mostly sputtered multilayers by a factor of 1.8 on average, with 16 too high, and several off by over threefold. A magnet counted by a quarter of the sum of its two spins' resistances. Without the 4 pairs that mix most in those samples the mean factor was 1.6. Where two pairs' measurements differ by over 75%, it ordered them rightly 83% of the time. Through a layer of h-BN it was many orders of magnitude under the one measurement, whose transferred sheet may not have been in clean contact. We found no usable measurement for a conducting liner, a residue or a compound's join. As a second code, SIESTA with TBtrans repeated 88 of our smaller junctions in PBEsol, on the same structures and by the same formula. Of those, 53 had a liner or residue, and 81 were drawn at random. It gave no result on 2 more. It hadn't finished 2 more. Our DFT code's whole resistance differed from SIESTA's by a median 1.9%, and by at most 17%.", "adhesion": "Works of adhesion missed our lab check, on 12 similar pairs, nearly all with Cu. Clean cells at 0 K differed from the measurements, most of which were made hot, by 99% of their size on average (10 too high).", "our_tests_of_these_stacks": "In 12 stacks, longer leads with refined k-points moved the resistance by under 4%, but by 9% through graphene. In eight, denser k-points moved the work by under 1%. The structure is far less sure. Nearly tied forms have differed twofold in resistance. In ten such joins a repeat of 1.6 to 2 times the area, with nearly the same amount, changed the resistance by a median 11% and by up to 33%. It changed the work by a median 11% and by up to 43%, except that the weakest join's doubled. Those changes include any misses of the searches. In 12 drawn at random, a search of twice the effort from another seed ended over 0.01 J/m² lower twice and higher twice, by up to 0.09 J/m² (about 4% of a typical work). ", "limits": "A join with foreign atoms is in the lowest form that was found with the conductors' faces free to rearrange, and not as a process would leave it. Leads of one conductor are aligned or twinned, so their clean join has no ordinary grain boundary and little or no resistance, whereas two conductors' has its own. The repeat is too small for wide islands. Semilocal functionals can make an oxide or a halide conduct too well."}, "layers_in_r²SCAN": {"lower RuSi": {"crystal": "CsCl type", "surface_cells": 5, "principal_strains_in_the_plane_percent": [0.0, 0.0], "strain_along_the_normal_percent": 0.0}, "Cl": {"atoms": {"Cl": 4}, "atoms_per_nm2": 6.7, "range_of_their_heights_A": 0.04}, "upper RuSi": {"crystal": "CsCl type", "surface_cells": 5, "principal_strains_in_the_plane_percent": [0.0, 0.0], "strain_along_the_normal_percent": 0.0, "least_angle_between_its_closest_rows_and_those_of_the_crystal_below_deg": 0}, "the_conductor's_atoms_at_the_join_beyond_two_perfect_faces": 2}, "resistance": {"by_method": {"r²SCAN": {"specific_resistance_fOhm_m2": 7.9, "conductance_per_fOhm_m2": 0.09778, "perfect_crystal's_ballistic_conductance_per_fOhm_m2": 0.429, "percent_of_channels_reflected": 77.2, "change_in_the_resistance_on_every_other_k_point_percent": 1.9}, "PBEsol": {"specific_resistance_fOhm_m2": 6.53, "conductance_per_fOhm_m2": 0.1146, "perfect_crystal's_ballistic_conductance_per_fOhm_m2": 0.455, "percent_of_channels_reflected": 74.8, "change_in_the_resistance_on_every_other_k_point_percent": -2.4}, "LAK": {"specific_resistance_fOhm_m2": 9.15, "conductance_per_fOhm_m2": 0.08723, "perfect_crystal's_ballistic_conductance_per_fOhm_m2": 0.433, "percent_of_channels_reflected": 79.8, "change_in_the_resistance_on_every_other_k_point_percent": 1.6}}, "range_across_methods_as_percent_of_their_mean": 33.4, "what_it_adds_to_a_via_of_10_by_10_nm_in_r²SCAN_ohm": 79.0}, "adhesion": {"the weakest cut": {"work_of_separation_J_m2": {"r²SCAN": 0.61, "PBEsol": 0.82, "RPBE": 0.09}, "Cl_atoms_on_each_half": {"lower": 1, "upper": 3}, "outer_layers_of_each_relaxed_half_ending_at_its_face": {"lower": "5 Ru + 5 Si / 5 Ru + 5 Si / 1 Cl", "upper": "5 Ru + 5 Si / 1 Cl + 1 Ru + 1 Si (over 0.7 Å) / 1 Cl / 1 Cl"}, "work_functions_of_the_parted_faces_in_r²SCAN_eV": {"lower half": 5.18, "upper half": 5.49}}}, "other_low_forms": [{"r²SCAN_energy_over_the_given_form_J_m2": 0.017, "the_conductor's_atoms_at_the_join_beyond_two_perfect_faces": 0, "r²SCAN_specific_resistance_fOhm_m2": 15.4}, {"r²SCAN_energy_over_the_given_form_J_m2": 0.035, "r²SCAN_specific_resistance_fOhm_m2": 5.92}], "with_copper_for_comparison": {"Cu(111) | about 7.5 Cl atoms per nm² | Cu(111)": {"specific_resistance_fOhm_m2": {"r²SCAN": 3.69, "PBEsol": 2.92, "LAK": 4.34}, "work_of_separation_J_m2": {"r²SCAN": 0.26, "PBEsol": 0.26}}}, "bonds_and_charges_in_r²SCAN": {"Cl": {"its_atoms": {"Cl": {"atoms": 4, "mean_bader_charge_e": -0.58}}, "their_neighbours": {"Cl-Si": {"shortest_A": 2.32, "within_2.56_A": {"for_each_atom": 0.2, "mean_A": 2.32}}, "Cl-Cl": {"shortest_A": 3.09}, "Cl-Ru": {"shortest_A": 2.41, "within_2.96_A": {"for_each_atom": 2.2, "mean_A": 2.52}}}, "the_leads'_atoms_that_it_touches_beyond_that_range": {"Ru": {"atoms": 9, "mean_bader_charge_e": -0.54}, "Si": {"atoms": 1, "mean_bader_charge_e": 0.91}}}, "the leads' deeper relaxed planes": {"lower RuSi": {"Ru": {"atoms": 10, "mean_bader_charge_e": -0.77}, "Si": {"atoms": 10, "mean_bader_charge_e": 0.85}}, "upper RuSi": {"Si": {"atoms": 10, "mean_bader_charge_e": 0.84}, "Ru": {"atoms": 10, "mean_bader_charge_e": -0.77}}}, "net_bader_charge_e_per_nm2": {"Cl": -3.9}}, "notes": ["From the bottom up, the repeat's layers of atoms around the Cl are 5 Ru + 5 Si / 4 Cl + 1 Ru + 1 Si / 1 Si / 5 Ru + 4 Si, with 2.4, 1.8 and 0.7 Å between their mean heights. The plane there that the fewest bonds between the leads' atoms cross has 14% as many as in the lower crystal, counting a bond as fading from 2.6 to 2.9 Å.", "On parting, 1 Ru of the leads moved by over 1 Å (up to 1.1), and the work includes whatever that rebuilding gains.", "A small or negative work, as in RPBE, is unsure, since these methods have no long-range dispersion and only r²SCAN relaxed the gap."], "structure": {"about": "The relaxed slab. Its first 20 atoms and its next 20 are perfect crystal, which the lower and the upper lead continue.", "cell_A": [[7.137, 0.0, 0.0], [2.379, 8.411, 0.0], [0.0, 0.0, 35.0]], "atoms_A": [["Ru", 2.379, 0.841, 8.56], ["Ru", 4.758, 4.206, 8.56], ["Ru", 7.137, 7.57, 8.56], ["Ru", 7.137, 2.523, 8.56], ["Ru", 2.379, 5.888, 8.56], ["Si", 4.758, 1.682, 8.56], ["Si", 7.137, 5.047, 8.56], ["Si", 0.0, 0.0, 8.56], ["Si", 2.379, 3.364, 8.56], ["Si", 4.758, 6.729, 8.56], ["Ru", 3.568, 7.57, 6.5], ["Ru", 3.568, 2.523, 6.5], ["Ru", 5.948, 5.888, 6.5], ["Ru", 5.948, 0.841, 6.5], ["Ru", 1.19, 4.206, 6.5], ["Si", 3.568, 0.0, 6.5], ["Si", 5.948, 3.364, 6.5], ["Si", 8.327, 6.729, 6.5], ["Si", 1.19, 1.682, 6.5], ["Si", 3.568, 5.047, 6.5], ["Si", 7.324, 5.53, 25.739], ["Si", 4.945, 2.166, 25.739], ["Si", 4.945, 7.212, 25.739], ["Si", 2.566, 3.848, 25.739], ["Si", 0.187, 0.484, 25.739], ["Ru", 2.566, 6.371, 25.739], ["Ru", 7.324, 3.007, 25.739], ["Ru", 7.324, 8.054, 25.739], ["Ru", 4.945, 4.689, 25.739], ["Ru", 2.566, 1.325, 25.739], ["Si", 6.135, 3.848, 27.8], ["Si", 3.756, 0.484, 27.8], ["Si", 3.756, 5.53, 27.8], ["Si", 1.377, 2.166, 27.8], ["Si", 8.514, 7.212, 27.8], ["Ru", 1.377, 4.689, 27.8], ["Ru", 6.135, 1.325, 27.8], ["Ru", 6.135, 6.371, 27.8], ["Ru", 3.756, 3.007, 27.8], ["Ru", 3.756, 8.054, 27.8], ["Ru", 5.957, 5.906, 14.684], ["Ru", 5.945, 0.847, 14.693], ["Ru", 8.314, 4.212, 14.677], ["Ru", 3.526, 7.509, 14.668], ["Ru", 3.586, 2.575, 14.791], ["Si", 8.305, 6.757, 14.648], ["Si", 1.241, 1.682, 14.779], ["Si", 3.588, 5.022, 14.65], ["Si", 6.017, 8.393, 14.991], ["Si", 5.928, 3.383, 14.688], ["Ru", 4.756, 4.194, 12.642], ["Ru", 7.136, 7.577, 12.63], ["Ru", 7.137, 2.527, 12.644], ["Ru", 2.373, 5.871, 12.616], ["Ru", 2.394, 0.862, 12.676], ["Si", 7.135, 5.053, 12.715], ["Si", 0.0, 0.006, 12.732], ["Si", 2.371, 3.357, 12.743], ["Si", 4.764, 6.747, 12.733], ["Si", 4.759, 1.668, 12.75], ["Ru", 3.573, 2.525, 10.61], ["Ru", 5.94, 5.884, 10.612], ["Ru", 5.951, 0.842, 10.609], ["Ru", 1.187, 4.2, 10.601], ["Ru", 3.575, 7.579, 10.618], ["Si", 5.957, 3.355, 10.603], ["Si", 8.316, 6.735, 10.611], ["Si", 1.202, 1.677, 10.625], ["Si", 3.566, 5.047, 10.592], ["Si", 3.565, 0.008, 10.604], ["Si", 1.366, 2.117, 19.627], ["Si", 8.46, 7.246, 19.641], ["Si", 6.09, 3.898, 19.621], ["Si", 3.581, 0.633, 18.863], ["Si", 3.776, 5.508, 19.646], ["Ru", 3.782, 3.071, 19.574], ["Ru", 3.747, 8.042, 19.557], ["Ru", 1.328, 4.63, 19.616], ["Ru", 6.072, 1.295, 19.582], ["Ru", 6.152, 6.442, 19.579], ["Si", 0.179, 0.477, 21.545], ["Si", 7.311, 5.545, 21.567], ["Si", 4.936, 2.128, 21.559], ["Si", 4.963, 7.254, 21.529], ["Si", 2.545, 3.85, 21.581], ["Ru", 2.563, 1.342, 21.652], ["Ru", 2.571, 6.365, 21.637], ["Ru", 7.288, 2.992, 21.657], ["Ru", 7.337, 8.04, 21.705], ["Ru", 4.953, 4.712, 21.676], ["Si", 8.498, 7.222, 23.68], ["Si", 6.134, 3.845, 23.705], ["Si", 3.753, 0.486, 23.702], ["Si", 3.758, 5.538, 23.704], ["Si", 1.386, 2.151, 23.667], ["Ru", 3.753, 8.048, 23.68], ["Ru", 1.378, 4.684, 23.676], ["Ru", 6.137, 1.33, 23.704], ["Ru", 6.131, 6.368, 23.709], ["Ru", 3.758, 3.01, 23.69], ["Cl", 5.894, 5.606, 17.168], ["Cl", 3.155, 7.228, 17.136], ["Cl", 1.541, 4.262, 17.14], ["Cl", 6.267, 1.589, 17.127], ["Si", 3.283, 2.738, 17.229], ["Ru", 2.272, 0.664, 16.733]]}, "run_times": ["r²SCAN relaxation of a bulk crystal, in our DFT code (2 atoms): 12 s on 16 vCPUs (AMD EPYC).", "r²SCAN relaxation of the bulk crystals on their common plane lattice, in our DFT code (2 atoms): 13 s on 16 vCPUs (AMD EPYC).", "search for the stack's forms with the learned potentials PET-MAD-XS and PET-MAD, 4 runs (106 atoms): 1,120 to 1,370 s each on 16 vCPUs (AMD EPYC, Intel Xeon).", "r²SCAN relaxation of the stack, in our DFT code, 14 runs (102 to 108 atoms): 189 to 4,126 s each on 16 vCPUs (AMD EPYC, Intel Xeon).", "r²SCAN single point of a strained bulk crystal, in our DFT code (2 atoms): 23 s on 16 vCPUs (AMD EPYC).", "r²SCAN single point, in our DFT code, 5 runs (51 to 106 atoms): 518 to 4,574 s each on 16 vCPUs (Intel Xeon, Intel Xeon 6975P-C).", "search for the weakest cut with the learned potentials PET-MAD-XS and PET-MAD, 2 runs (106 atoms): 204 to 281 s each on 16 vCPUs (AMD EPYC).", "r²SCAN relaxation of one of the parted halves, in our DFT code, 12 runs (50 to 56 atoms): 80 to 188 s each on 16 vCPUs (AMD EPYC, Intel Xeon).", "PBEsol relaxation of a bulk crystal, in our DFT code (2 atoms): 16 s on 16 vCPUs (Intel Xeon).", "PBEsol single point, in our DFT code, 3 runs (51 to 106 atoms): 150 to 503 s each on 16 vCPUs (Intel Xeon).", "RPBE relaxation of a bulk crystal, in our DFT code (2 atoms): 17 s on 16 vCPUs (Intel Xeon).", "RPBE single point, in our DFT code, 3 runs (51 to 106 atoms): 299 to 961 s each on 16 vCPUs (AMD EPYC, Intel Xeon).", "r²SCAN transmission in our DFT code, 3 runs (204 to 206 atoms): 68 to 78 s each on one H100.", "PBEsol transmission in our DFT code (206 atoms): 62 s on one H100.", "LAK transmission in our DFT code (206 atoms): 92 s on one H100."]}